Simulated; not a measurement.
{"formula": "Ta2FePdSn2", "space_group": "I-42d", "property": "elastic stiffness", "method": {"name": "r²SCAN, from the stresses under strains of about 1% with the atoms relaxed, at 0 K", "program": "dft", "known_error": "In our tests of r²SCAN on semiconductors and insulators without moments, the bulk modulus was typically 6% from the measured one (167 crystals), and the shear modulus 4%, mostly too high (57)."}, "notes": ["The constants are the independent ones, in Voigt's notation, with x along a and y in the plane of a and b.", "The first three moduli are a polycrystal's, as Hill's means of Reuss's and Voigt's bounds, and they give the sound speeds and the Debye temperature. The hydrostatic bulk modulus is a single crystal's, in the limit of zero pressure. The minimum conductivity is Cahill's estimate of what vibrations alone would carry in the same solid fully disordered, at high temperature, and isn't the crystal's.", "An elastically stable crystal can still have unstable vibrations.", "The values leave out spin–orbit coupling.", "The remaining notes are on the crystal's structure and ground state.", "r²SCAN puts the magnetic metals Cr, Fe and Co too low in energy beside many of their compounds, so one that has been made can seem unstable, most of all where that element is among its competing phases.", "In an intermetallic compound, boride, carbide or silicide of a transition metal, the gap in r²SCAN can be too wide as well as too narrow."], "values": {"bulk_modulus_GPa": 171, "shear_modulus_GPa": 77.0, "young_modulus_GPa": 201, "poisson_ratio": 0.3, "elastically_stable": true, "elastic_constants_GPa": {"C11": 271, "C12": 123, "C13": 117, "C33": 280, "C44": 78.4, "C66": 72.9}, "density_g_per_cm3": 11.3, "hydrostatic_bulk_modulus_GPa": 171, "bulk_modulus_bounds_GPa": [171, 171], "shear_modulus_bounds_GPa": [76.9, 77.1], "universal_anisotropy_index": 0.01, "bulk_over_shear_modulus": 2.21, "young_moduli_along_x_y_z_GPa": [198, 198, 212], "linear_compressibilities_along_x_y_z_per_TPa": [1.97, 1.97, 1.93], "longitudinal_sound_speed_km_per_s": 4.92, "transverse_sound_speed_km_per_s": 2.61, "mean_sound_speed_km_per_s": 2.92, "debye_temperature_K": 327, "minimum_lattice_thermal_conductivity_W_per_m_K": 0.8}, "structure": {"cell": {"a": 6.09, "c": 12.065}, "sites": [["Ta", "8d", 0.2307, 0.25, 0.125], ["Fe", "4a", 0, 0, 0], ["Pd", "4b", 0, 0, 0.5], ["Sn", "8d", 0.7572, 0.25, 0.125]], "relaxed_in": "r²SCAN", "starting_structure": "a calculated one from the Open Quantum Materials Database"}, "ground_state": {"method": "r²SCAN", "program": "dft", "energy_above_hull_meV_per_atom": 71, "magnetic_order": "none"}, "run_times": {"this_property": ["r²SCAN relaxation in a fixed cell for the elastic constants, 4 runs (12 atoms, 245 k-points, 4 steps): 34 to 99 s each on 16 vCPUs, summing to 3.8 min."]}}